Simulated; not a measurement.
{"formula": "PbZrO3", "space_group": "P2_1/c", "property": "elastic stiffness", "method": {"name": "r²SCAN, from the stresses under strains of about 1% with the atoms relaxed, at 0 K", "program": "dft", "known_error": "In our tests of r²SCAN on semiconductors and insulators without moments, the bulk modulus was typically 6% from the measured one (167 crystals), and the shear modulus 4%, mostly too high (57)."}, "notes": ["The constants are the independent ones, in Voigt's notation, with x along a and y in the plane of a and b.", "The first three moduli are a polycrystal's, as Hill's means of Reuss's and Voigt's bounds, and they give the sound speeds and the Debye temperature. The hydrostatic bulk modulus is a single crystal's, in the limit of zero pressure. The minimum conductivity is Cahill's estimate of what vibrations alone would carry in the same solid fully disordered, at high temperature, and isn't the crystal's.", "An elastically stable crystal can still have unstable vibrations.", "The values leave out spin–orbit coupling.", "The remaining notes are on the crystal's structure and ground state.", "The gap in r²SCAN is typically 20 to 30% too narrow, by our tests.", "With spin–orbit coupling a gap in r²SCAN is usually too narrow, so it needn't be nearer the real one than the gap without."], "caution": "The crystal's structure or ground state is in some doubt; see the notes after the results.", "values": {"bulk_modulus_GPa": 91.9, "shear_modulus_GPa": 41.3, "young_modulus_GPa": 108, "poisson_ratio": 0.3, "elastically_stable": true, "elastic_constants_GPa": {"C11": 109, "C12": 63.9, "C13": 75.2, "C22": 182, "C23": 54.5, "C33": 166, "C44": 50.2, "C55": 45.3, "C66": 46.0, "C15": 17.6, "C25": -5.7, "C35": -14.1, "C46": -6.4}, "density_g_per_cm3": 7.66, "hydrostatic_bulk_modulus_GPa": 90.0, "bulk_modulus_bounds_GPa": [90.0, 93.8], "shear_modulus_bounds_GPa": [36.7, 45.9], "universal_anisotropy_index": 1.3, "bulk_over_shear_modulus": 2.23, "young_moduli_along_x_y_z_GPa": [52.6, 139, 97.6], "linear_compressibilities_along_x_y_z_per_TPa": [6.41, 2.54, 2.17], "longitudinal_sound_speed_km_per_s": 4.38, "transverse_sound_speed_km_per_s": 2.32, "mean_sound_speed_km_per_s": 2.59, "debye_temperature_K": 313, "minimum_lattice_thermal_conductivity_W_per_m_K": 0.82}, "measured": ["Measured on PbZrO3 (Pbam): bulk modulus 102 GPa.", "Measured on PbZrO3 (orthorhombic (I), Pbam): bulk modulus 154 GPa (Birch-Murnaghan fit with K' fixed at 4, high-pressure X-ray diffraction).", "Measured on PbZrO3 (Pbam): density 8.3 g/cm³."], "structure": {"cell": {"a": 7.13, "b": 5.564, "c": 7.651, "beta": 98.37}, "sites": [["Pb", "4e", 0.1076, 0.2418, 0.1421], ["Zr", "4e", 0.4212, 0.743, 0.0788], ["O", "4e", 0.1504, 0.6442, 0.5758], ["O", "4e", 0.3155, 0.0755, 0.4554], ["O", "4e", 0.4572, 0.5822, 0.3315]], "relaxed_in": "r²SCAN", "starting_structure": "a calculated one from the Alexandria database"}, "ground_state": {"method": "r²SCAN", "program": "dft", "energy_above_hull_meV_per_atom": 60, "magnetic_order": "none"}, "notes_on_the_results": {"notes": ["The remaining notes are on the crystal's structure and ground state.", "Another structure of this formula, a measured one (COD 2003071) in space group Pbam, lies 26 meV per atom below the crystal."]}, "run_times": {"this_property": ["r²SCAN relaxation in a fixed cell for the elastic constants, 9 runs (20 atoms, 72 k-points): from 15 s (4 steps) to 35 s (6 steps) on 16 vCPUs (AMD EPYC), summing to 4.0 min."]}}